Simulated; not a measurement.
{"fragment": "MoH2(cyclo[CCHCHCHCH])Cp", "formula": "MoC10H11", "abbreviations": {"Cp": "cyclopentadienyl, C5H5"}, "face": "Mo(321)", "about": "Part of a network of reactions for the thermal atomic layer deposition of Mo on itself. The slab was cut from the crystal at rev-vdW-DF2's lattice (a = 3.149 Å), and is 8.2 Å thick, with its lowest 45% of atoms held. It has narrow (110) terraces, between close-packed steps. In rev-vdW-DF2's tests of this slab with Cl, CO and an adatom, a finer k-mesh than the energies' moved an energy of adsorption by up to 0.02 eV (0.9%), a wider cell (where the site was the same) by 0.010 eV (0.5%), and more held layers by 0.007 eV (0.4%), where the percentages are of those energies' mean size.", "method": "Plane-wave PAW DFT. rev-vdW-DF2 made the structures and vibrations, from starts that learned potentials proposed, and r²SCAN+rVV10, optB88-vdW and RPBE are single points on those structures. optB88-vdW is close kin to rev-vdW-DF2, so their agreement shows little, and RPBE has no dispersion, so it binds large fragments too weakly. A star marks what is adsorbed. Each fragment is alone in its cell on a clean face, where a film that grows is crowded and rough. Energies are electronic, with no zero-point energy unless they say so. The slab is Mo99, with its lowest 45 atoms held, in a cell of 1.67 nm² by 25 Å, with a dipole correction. Its k-mesh is 2×2 shifted for structures and 2×2 shifted for energies, which are extrapolated from a Gaussian smearing of 0.2 eV. Each energy had a search for lower electronic states. rev-vdW-DF2's also tested for a magnet, and the other methods have spin only where it found one. Free molecules and solids were relaxed in rev-vdW-DF2 too, in cells and meshes of their own, and each method has one cutoff for them and the slab. Atoms count as bonded within 1.22 times the sum of their covalent radii plus 0.1 Å, and hollows of different stacking aren't told apart. Wavenumbers are with the slab held still, so by the reduced mass the stretch of a bond to one of its atoms is too low, by up to about half where that atom is much the lighter.", "search": "The learned potential PET-MAD relaxed 112 starts, which were made by docking it at random sites. It then tried 96 changes to the lowest. Another learned potential relaxed 144 more starts. DFT relaxed 3 of the proposed structures.", "known_errors": ["Against 9 binding energies of H, O and small molecules on Ru, Rh and Ir, derived from measurements, the mean absolute error was 0.33 eV (29% of the mean size) in rev-vdW-DF2, 0.49 (43%) in r²SCAN+rVV10, 0.33 (29%) in optB88-vdW and 0.29 (25%) in RPBE. In rev-vdW-DF2, all of them were too strong. RPBE's error is mostly that of NH₃ and two alkanes, which it binds too weakly or not at all. In rev-vdW-DF2, 7 differences between them of over 0.2 eV (0.61 on average) were 25% off, and 100% had the right sign. So rev-vdW-DF2 missed our pass mark (0.2 eV and 25%, with differences under 50% off and 85% right in sign). Trends between faces are barely tested. No measured case had a halogen, a precursor or a large ligand, or was on Mo or a compound.", "In all 26 whole reactions that were checked against tabulated enthalpies (of metal halides, carbonyls and RuO₄), all four methods put the way from the gaseous precursor to the film too far uphill, by a mean 1.6 to 1.9 eV a molecule (47% to 57% of the mean size). Their spread doesn't show this error, and how it's shared among the steps is unknown.", "A random 75 early fragments were searched again, about three times as hard and from another seed. In rev-vdW-DF2 that found a state over 0.1 eV lower (3% of a mean formation energy) in 6 of them, by at most 0.8 eV. The larger ones among them had had about 50 to 65 starts on PET-MAD, where later ones have 112."], "first_starts_that_became_something_else_on_PET-MAD": {"MoH(cyclo[CCHCHCHCH])(Cp)* + H*": 23, "MoHCp2*": 5, "MoH2(cyclo[CCHCHCHCH])2* + H*": 2, "MoH(cyclo[CCCHCHCH])(Cp)* + 2 H*": 2, "others": 11}, "formation_energy_eV": {"reaction": "Mo(solid) + 10 CH4(g) → MoH2(cyclo[CCHCHCHCH])(Cp)* + 14.5 H2(g)", "rev-vdW-DF2": 6.52, "r²SCAN+rVV10": 7.36, "optB88-vdW": 6.94, "RPBE": 10.72, "range": "4.20 eV, 53% of their mean size (0.84 eV without RPBE)", "signs": "agree"}, "in_rev-vdW-DF2": {"bonded": "Mo to 6 Mo; C to 3 Mo (×2); H to 1 Mo (×3); C to 1 Mo (×5); C to 2 Mo (×2); H to 2 Mo", "bonds_to_the_slab_Å": {"Mo1–Mo(s)": [2.6, 2.68, 2.8, 3.02, 3.02, 3.15], "C2–Mo(s)": [2.36, 2.37, 2.46], "H3–Mo(s)": [2.11], "C4–Mo(s)": [2.31], "C8–Mo(s)": [2.22], "C10–Mo(s)": [2.34, 2.39, 2.41], "H11–Mo(s)": [2.13], "C12–Mo(s)": [2.26], "C13–Mo(s)": [2.42], "C15–Mo(s)": [2.58, 2.68], "C17–Mo(s)": [2.27], "C19–Mo(s)": [2.5, 2.56], "H21–Mo(s)": [1.92, 1.98], "H22–Mo(s)": [1.89]}, "own_bonds_Å": {"C2–H3": 1.14, "Mo1–C4": 2.46, "C2–C4": 1.53, "Mo1–C6": 2.14, "C4–C6": 1.46, "Mo1–C8": 2.45, "C6–C8": 1.46, "C2–C10": 1.54, "C8–C10": 1.53, "Mo1–C12": 2.17, "C12–C13": 1.47, "C13–C15": 1.44, "C15–C17": 1.44, "C12–C19": 1.45, "C17–C19": 1.46, "Mo1–H21": 1.94, "Mo1–H22": 1.94}, "bader_charge_e": -2.43, "bader_charges_e": {"Mo1": 0.93, "C2": -0.4, "C4": -0.28, "C6": -0.19, "C8": -0.31, "C10": -0.4, "C12": -0.43, "C13": -0.19, "C15": -0.18, "C17": -0.23, "C19": -0.24}, "work_function_eV": {"clean": 4.46, "with_it": 4.09}, "d_band_centre_of_the_bonded_atoms_when_clean_eV": -0.19, "largest_move_of_a_slab_atom_Å": 0.15, "wavenumbers_cm-1": "96 133 141 172 195 206 207 234 244 257 263 275 302 345 394 504 517 559 562 596 639 672 686 688 711 761 768 793 800 808 820 828 835 853 908 947 959 979 995 997 1008 1015 1018 1024 1040 1076 1102 1132 1194 1211 1250 1251 1254 1258 1290 1297 1316 2512 2543 2853 2921 2980 3058 3072 3075 3085", "structure_Å": "Mo1 0.00 0.00 0.93; C2 -3.18 -0.93 0.77; H3 -4.24 -1.00 1.19; C4 -2.37 0.09 1.56; H5 -2.90 0.96 1.98; C6 -1.42 -0.59 2.43; H7 -1.28 -0.35 3.49; C8 -1.24 -1.91 1.84; H9 -0.77 -2.70 2.45; C10 -2.46 -2.28 0.99; H11 -3.16 -2.97 1.55; C12 0.39 2.05 1.52; C13 1.68 2.74 1.55; H14 2.63 2.22 1.66; C15 1.50 4.12 1.92; H16 2.29 4.74 2.35; C17 0.09 4.37 2.07; H18 -0.33 5.14 2.73; C19 -0.58 3.12 1.72; H20 -1.62 2.91 2.04; H21 1.85 0.37 0.49; H22 1.31 -1.12 1.81; Mo(s) 1.92 0.65 -1.48; Mo(s) -0.45 -0.72 -1.53; Mo(s) -2.45 0.85 -0.62; Mo(s) -0.15 2.29 -0.66; Mo(s) -0.35 -2.86 0.04; Mo(s) 2.06 -1.51 0.12; Mo(s) -2.85 -2.07 -1.38; Mo(s) -4.95 -0.43 -0.72; Mo(s) -2.72 -4.38 0.01; Mo(s) 2.24 3.64 -0.62; Mo(s) 0.24 5.30 0.01; Mo(s) -2.26 3.88 0.03"}, "doubts": ["Some of these results are doubtful; see the notes after them."], "notes_on_the_results": {"doubts": ["It has a ring that lies on the slab, and holds its Mo by only one carbon, so it's well on the way to splitting.", "In DFT 1 of its 3 starts didn't stay whole, and the lowest of those became MoH(cyclo[CCHCHCHCH])(Cp)* + H*, so this minimum may be a high and short-lived one, whose energy is no guide to how strongly the face binds it."]}, "run_times": ["a search for a fragment's poses with the learned potential PET-MAD (121 atoms): 1,506 s on 16 vCPUs (Intel Xeon).", "relaxations with a learned potential, and not DFT (121 atoms): 32 s on one shared H100.", "rev-vdW-DF2 relaxation of a slab, 4 runs (99 to 121 atoms): 82 to 755 s each on 16 vCPUs (AMD EPYC, Intel Xeon).", "rev-vdW-DF2 single point on a slab, with a search for lower electronic states, 3 runs (99 to 121 atoms): 57 to 800 s each on 16 vCPUs (AMD EPYC).", "r²SCAN+rVV10 single point on a slab, with a search for lower electronic states, 2 runs (99 to 121 atoms): 197 to 321 s each on 16 vCPUs (AMD EPYC).", "optB88-vdW single point on a slab, with a search for lower electronic states, 2 runs (99 to 121 atoms): 90 to 99 s each on 16 vCPUs (AMD EPYC, Intel Xeon).", "RPBE single point on a slab, with a search for lower electronic states, 2 runs (99 to 121 atoms): 51 to 144 s each on 16 vCPUs (AMD EPYC, Intel Xeon).", "rev-vdW-DF2 force constants of an adsorbate by finite differences in the DFT code, 4 runs (121 atoms): 1,378 to 1,473 s each on 16 vCPUs (AMD EPYC)."]}